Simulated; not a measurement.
{"formula": "Zr3PdPt2Zn2Al", "space_group": "Amm2", "property": "electric field gradients and quadrupole couplings", "method": {"name": "r²SCAN", "program": "our DFT code", "known_error": "These runs use's own PAW data, which differ from the ground state's."}, "notes": ["The gradients are for atoms at rest. Vzz is the tensor's principal value of largest size. A coupling is the size of eQVzz/h, for the isotope's tabulated quadrupole moment Q (Stone, IAEA, INDC(NDS)-0833, 2021). A site's number counts its element's sites in the structure's order.", "Spin–orbit coupling is left out, which can move the gradients at and beside Pt. In our tests it moved some heavy elements' by next to nothing, and Bi's in Bi₂Se₃ by over half.", "We haven't compared a gradient at Pt with measurement, so the known error doesn't cover it."], "caution": "Some of these results are doubtful; see the notes after them.", "structure": {"cell": {"a": 3.506, "b": 12.552, "c": 7.134}, "sites": [["Zr", "2a", 0, 0, 0], ["Zr", "4d", 0, 0.2048, 0.4045], ["Pd", "2a", 0, 0, 0.5992], ["Pt", "4e", 0.5, 0.1631, 0.1081], ["Zn", "4e", 0.5, 0.1335, 0.7332], ["Al", "2b", 0.5, 0, 0.3477]], "relaxed_in": "r²SCAN", "starting_structure": "a calculated one from the Open Quantum Materials Database"}, "values": {"sites": {"Zr1": {"Vzz_1e21_V_per_m2": 4.83, "asymmetry": 0.35, "isotope": "91Zr", "quadrupole_coupling_size_MHz": 20.5, "highest_NQR_line_MHz": 6.03}, "Zr2": {"Vzz_1e21_V_per_m2": 4.46, "asymmetry": 0.2, "isotope": "91Zr", "quadrupole_coupling_size_MHz": 19.0, "highest_NQR_line_MHz": 5.65}, "Pd": {"Vzz_1e21_V_per_m2": 4.96, "asymmetry": 0.8, "isotope": "105Pd", "quadrupole_coupling_size_MHz": 79.1, "highest_NQR_line_MHz": 21.6}, "Pt": {"Vzz_1e21_V_per_m2": 38.7, "asymmetry": 0.1, "Vzz_axis": "along a"}, "Zn": {"Vzz_1e21_V_per_m2": 1.8, "asymmetry": 0.81, "isotope": "67Zn", "quadrupole_coupling_size_MHz": 5.31, "highest_NQR_line_MHz": 1.45}, "Al": {"Vzz_1e21_V_per_m2": -0.53, "asymmetry": 1.0, "isotope": "27Al", "quadrupole_coupling_size_MHz": 1.87, "highest_NQR_line_MHz": 0.495}}}, "ground_state": {"method": "r²SCAN", "program": "our DFT code", "energy_above_hull_meV_per_atom": 0, "magnetic_order": "none"}, "notes_on_the_results": {"notes": ["By Löwdin's projections in our DFT code, Pt's d orbitals hold 8.92 electrons, and dxy + dx²−y² − (dxz + dyz)/2 − dz² is 0.00, with z along the axis of Vzz. These counts move charge from anions to cations, so they compare only between sites with like neighbours, and to about 0.03 electron. A positive imbalance makes Vzz more positive, but uneven p orbitals, which aren't counted, often outweigh it.", "The gradient at Pd and Pt is what is left of large parts that cancel. In our repeats of gradients over 0.3 × 10²¹ V/m² that passed our other checks, our DFT code's and VASP's sizes differed by over a quarter at 3 of 36 sites of Pd.", "At Zr1, Zr2, Pd, Zn and Al, a coarser mesh of k-points may change the gradient by up to a quarter, or by 0.04 × 10²¹ V/m² where it is small.", "Where the asymmetry is near 1, Vzz's sign and axis say little."]}, "run_times": {"this_property": ["Our DFT code, r²SCAN single point with electric field gradients (9 atoms, 2,496 k-points): 4.4 min on 4 vCPUs (Intel Xeon).", "Our DFT code, r²SCAN single point with electric field gradients on a coarser k-mesh as a check (9 atoms, 1,248 k-points): 2.4 min on 4 vCPUs (Intel Xeon).", "Our DFT code, r²SCAN single point (9 atoms, 576 k-points): 64 s on 4 vCPUs (AMD EPYC).", "Together these used 32 vCPU-minutes."]}}